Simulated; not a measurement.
{"formula": "Sr6MgZn", "space_group": "I4/mmm", "property": "electric field gradients and quadrupole couplings", "method": {"name": "r²SCAN", "program": "dft", "known_error": "In our tests on 74 crystals, 83 quadrupole couplings of various elements lay typically 10% from the measured ones, and within 25% four times in five, though small ones can be far off."}, "notes": ["The gradients are for atoms at rest. Vzz is the tensor's principal value of largest size. A coupling is the size of eQVzz/h, for the isotope's tabulated quadrupole moment Q (Stone, IAEA, INDC(NDS)-0833, 2021). A site's number counts its element's sites in the structure's order."], "caution": "Some of these results are doubtful; see the notes after them.", "values": {"sites": {"Sr1": {"Vzz_1e21_V_per_m2": -1.54, "asymmetry": 0.0, "isotope": "87Sr", "quadrupole_coupling_size_MHz": 11.3, "highest_NQR_line_MHz": 1.89}, "Sr2": {"Vzz_1e21_V_per_m2": -0.15, "asymmetry": 0.37, "isotope": "87Sr", "quadrupole_coupling_size_MHz": 1.12, "highest_NQR_line_MHz": 0.184}, "Mg": {"Vzz_1e21_V_per_m2": 0.04}, "Zn": {"Vzz_1e21_V_per_m2": 1.35, "asymmetry": 0.0, "Vzz_axis": "along c", "isotope": "67Zn", "quadrupole_coupling_size_MHz": 3.98, "highest_NQR_line_MHz": 1.2}}}, "structure": {"cell": {"a": 5.825, "c": 20.948}, "sites": [["Sr", "4e", 0, 0, 0.248], ["Sr", "8g", 0, 0.5, 0.0936], ["Mg", "2a", 0, 0, 0], ["Zn", "2b", 0, 0, 0.5]], "relaxed_in": "r²SCAN", "starting_structure": "a calculated one from the Alexandria database"}, "ground_state": {"method": "r²SCAN", "program": "dft", "energy_above_hull_meV_per_atom": 42, "magnetic_order": "none"}, "notes_on_the_results": {"notes": ["At Sr1, Sr2 and Mg, a coarser mesh of k-points may change the gradient by up to a quarter, or by 0.04 × 10²¹ V/m² where it is small.", "At Mg the asymmetry comes out as 0.00, and 25Mg's coupling and highest NQR line as 0.182 and 0.055 MHz. Only Vzz is given as a value, and it shows only that the gradient is near zero, since in a metal so small a one may be mostly the k-mesh's noise."]}, "run_times": {"this_property": ["r²SCAN single point with electric field gradients (8 atoms, 1,125 k-points): 13 s on 16 vCPUs (AMD EPYC).", "r²SCAN single point with electric field gradients (8 atoms, 512 k-points): 27 s on 4 vCPUs (AMD EPYC).", "Together these used 5.3 vCPU-minutes."]}}